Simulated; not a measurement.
{"formula": "Zn2(TeO3)Br2", "space_group": "Pccn", "property": "barrier to an ion's migration", "of": {"ion": "Br", "charge": -1, "mechanism": "vacancy", "path": "the easiest that leads in all three directions"}, "method": {"name": "r²SCAN+rVV10 in a supercell, on paths from nudged elastic bands in the learned potential PET-MAD", "program": "The DFT code, with UPET 0.3.1 and ASE 3.30 for the paths", "known_error": "For halide vacancies in seven simple salts in our tests, plain r²SCAN missed measured barriers by about 0.15 eV on average, and made the fluorides' too low; the highest of those barriers is about 1.0 eV."}, "notes": ["The barrier is the least energy, above the lowest form of one isolated vacancy, at which the hops that were found join into one network in three directions. The energy to make the vacancy, its binding to other defects, and zero-point motion are left out.", "The supercell has 128 atoms and repeats every 13.0 Å, with the crystal's lattice held. The vacancy is made by removing Br⁻, against a uniform background charge, so no polaron goes with it.", "The potential's own figures and the size corrections come from structures that the learned potential PET-MAD relaxed and DFT didn't. The potential was trained on r²SCAN, and has no notion of charge.", "Each energy has its own size correction, for the strain between the defect and its periodic copies, which the potential finds in a cell of 256 atoms.", "An element's sites are numbered in the order in which the structure lists them.", "The search follows a limited number of forms and hops, and can miss a lower path.", "Fixed settings of the search for hops, unless a run says otherwise: BFGS relaxes the defect's forms to 0.015 eV/Å or for 150 steps, whichever comes first. Each hop is first relaxed halfway along, in up to 5 of the roomiest ways past the atoms in between. Only hops that may bear on a barrier, and a few more, get a band, by one of those ways. Another way gets one only if its middle lies below that band's top, so a lower way can be missed. A band starts with 5 to 9 images between its ends, and has springs of 1 eV/Å² and the improved tangent. FIRE moves it to 0.3 eV/Å or for 25 steps, and then, with its top image climbing and looser limits for the others, to 0.04 eV/Å or for 80 steps. A band that passes a resting place is split there. A top image that hasn't settled is then moved on its own, by BFGS. A hop is given up if its ends relax to other places, if over 0.12 eV/Å is left on its top image, or if an atom jumps over 2.2 Å between images. In a larger cell BFGS relaxes each form and saddle to 0.01 eV/Å or for 110 steps, with a saddle kept from moving along its unstable mode, or along its band if none is found. It counts as lost there if its fastest atom's distance to one of its 4 nearest neighbours changes by over 0.3 Å. Any band still running 120 minutes into the search is stopped, and so is any relaxation at 180 minutes.", "Fixed settings of the denser bands in PET-MAD: up to 12 hops that still have no saddle, and may decide the easiest path or the barrier that was asked for, get such bands from two starts, and keep the lower. Those have 7 to 35 images between their ends, whatever number the run has set, and springs of 5 eV/Å². FIRE moves them whole for up to 250 steps, and only then do their top images climb, by BFGS. They are given up 220 minutes into the search, and in this potential the search's other two limits on time are 180 minutes longer than usual.", "Fixed settings of DFT's correction of a hop: it takes up to 10 quasi-Newton steps, which start from the potential's force constants and move no atom over 0.2 Å. They end once the next is predicted to change the energy by under 0.02 eV, or 0.06 after the last that is allowed, and that change is added. A saddle whose first forces reach 0.15 eV/Å (rms) is also tested by a step off it, if any step is left.", "The values leave out spin–orbit coupling.", "The remaining notes are on the crystal's structure and ground state.", "The gap in r²SCAN+rVV10 is typically 20 to 30% too narrow, by our tests.", "With spin–orbit coupling a gap in r²SCAN+rVV10 is usually too narrow, so it needn't be nearer the real one than the gap without."], "caution": "The crystal's structure or ground state is in some doubt; see the notes after the results.", "values": {"barrier_in_all_three_directions_eV": 3.87, "hops_calculated_in_DFT": [{"between": "Br1 and Br2", "length_Å": 5.9, "saddle_above_the_lowest_form_eV": 3.87}], "energy_above_the_lowest_form_eV": {"Br1": 0.0, "Br2": 0.02}, "neighbours_of_the_moving_ion": {"at_the_limiting_saddle": "3 Zn at 2.41 to 2.59 Å and 5 O at 2.79 to 3.15 Å", "nearest_other_atom_there": "Te at 3.64 Å", "nearest_Zn_when_it_is_on_its_lattice_site": "2 at 2.42 to 2.52 Å"}, "size_correction_in_the_barrier_eV": 0.17, "by_the_learned_potential_alone": {"barrier_in_all_three_directions_eV": 3.85, "energies_along_the_limiting_hop_without_size_correction_eV": [0.0, 0.44, 1.38, 2.37, 2.67, 3.18, 3.68, 3.31, 1.95, 0.64, 0.12], "limiting_hop_bows_by_Å": 1.6}}, "structure": {"cell": {"a": 10.487, "b": 15.97, "c": 7.647}, "sites": [["Zn", "8e", 0.0089, 0.1078, 0.1591], ["Zn", "8e", 0.2361, 0.0237, 0.3998], ["Te", "8e", 0.0286, 0.0945, 0.7104], ["Br", "8e", 0.0877, 0.2122, 0.3471], ["Br", "8e", 0.2078, 0.6287, 0.4423], ["O", "8e", 0.0575, 0.0108, 0.3065], ["O", "8e", 0.0893, 0.0778, 0.94], ["O", "8e", 0.1895, 0.0535, 0.6447]], "relaxed_in": "r²SCAN+rVV10", "starting_structure": "a measured one from the Crystallography Open Database"}, "ground_state": {"method": "r²SCAN+rVV10", "program": "dft", "energy_above_hull_meV_per_atom": 0, "magnetic_order": "none"}, "notes_on_the_results": {"notes": ["As the potential relaxes it, without DFT, the vacancy is lowest at Br1. It is 0.09 eV higher at Br2 (1 atom of Zn has moved 1.1 Å).", "The potential, which knows no charge, moves atoms of another element by over 0.7 Å, so DFT also started the charged vacancy without that move. From both starts DFT left those atoms in the same places, to within 0.6 Å, though these needn't be where the potential put them.", "For the lowest vacancy and the other form, DFT's energy is that of a structure which the potential relaxed and DFT didn't, since DFT's forces on it were already small. The path also needs 2 other kinds of hop, with lower saddles, which this calculation left to the potential. The search tries no hop longer than 6.3 Å, and the 3.87 eV hop is nearly that long, so it may have missed a lower path.", "On the potential's vacancy and saddle, r²SCAN+rVV10 found forces of 0.08 eV/Å (rms). Relaxing the saddle in r²SCAN+rVV10 moved atoms by up to 0.07 Å. That took 1 step for the saddle.", "Of 12 candidate hops, the potential has a finished band for 11. With no correction for the cell's size, it has the limiting hop's top at 3.68 eV. The lowest hops that this calculation left to the potential are one from Br1 to Br2, of 4.03 Å, with its top at 0.35 eV; one from Br1 to Br1, of 4.01 Å in the bc plane, at 0.74 eV; one from Br1 to Br2, of 4.32 Å, at 0.97 eV. Those with no finished band include one from Br2 to Br2, of 6.06 Å, whose roughly relaxed middle lies at 6.00 eV.", "The easiest path, which crosses the crystal along c, takes 0.73 eV without a size correction, by a calculation that rests partly on structures which only the potential relaxed.", "The potential's own barrier is rough, as any over 3 eV is, since a potential learns few cells that are so squeezed. To the potential this lattice is squeezed, with a mean pressure of 0.9 GPa, which can shift its own values.", "In the supercell the potential has 0.74 eV for the saddle that limits its own easiest path, and on the same structures, with no atom moved, a second potential, PET-OMat, has 0.59 eV.", "The remaining notes are on the crystal's structure and ground state.", "The ground state's band edges weren't searched for again with spin–orbit coupling, so its gap with that may be too wide."]}, "run_times": {"this_property": ["The learned potential PET-MAD, relaxations and nudged elastic bands for a vacancy's hops, then single points of the smaller cell in PET-OMat (127 atoms, at least 11 paths, minima and saddles relaxed again with 255 atoms): 38 min on 16 vCPUs (Intel Xeon).", "The learned potential PET-MAD, finite-difference Hessian to precondition DFT's steps, 5 runs (127 atoms): 1.7 to 2.2 min each on 4 vCPUs (Intel Xeon), summing to 9.4 min.", "r²SCAN+rVV10 single point, 17 runs (127 atoms, 1 k-point, charged cell): 15 to 50 s each on 16 vCPUs, summing to 7.8 min.", "Together these used 13 vCPU-hours."]}}